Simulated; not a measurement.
{"formula": "CeAl2", "space_group": "Fd-3m", "property": "the elastic constants, and the bulk, shear and Young's moduli", "method": {"name": "small strains, starting from the crystal as relaxed in PBEsol", "program": "our DFT code", "run_in": "PBEsol", "as_run": ["Our DFT code strained the relaxed crystal, in PBEsol."], "in_general": "The cell is strained slightly along each independent direction, its atoms are relaxed, and the elastic constants are read from the stresses, in the ground state's own method and magnetic order. The moduli are Hill's means for a dense polycrystal at 0 K. They say how a perfect crystal gives at first, and nothing of when it yields or breaks. Our DFT code, VASP or ABINIT gives the forces and stresses, and our own scripts fit the constants to them. Outside our DFT code they also relax the atoms, and they correct VASP's stress for its cutoff."}, "notes": ["Our DFT code strained the relaxed crystal, in PBEsol."], "structure": {"origin_choice": 2, "cell": {"a": 7.868}, "sites": [["Ce", "8a", 0.125, 0.125, 0.125], ["Al", "16d", 0.5, 0.5, 0.5]], "relaxed_in": "PBEsol", "starting_structure": "a measured one from the Crystallography Open Database"}, "values": {"bulk_modulus_in_GPa": 78, "shear_modulus_in_GPa": 50, "Young's_modulus_in_GPa": 123}, "notes_on_the_results": {"notes": ["Elastic constants in GPa (atoms relaxed under strains of about 2%): C₁₁ = 169, C₁₂ = 32.4, C₄₄ = 40.4.", "A polycrystal, by Hill's mean: bulk modulus 77.9 GPa, shear modulus 49.9 GPa, Young's modulus 123 GPa, Poisson's ratio 0.24."]}, "run_times": {"this_calculation": ["Our DFT code, PBEsol relaxation in a fixed cell for the elastic constants, 3 runs (6 atoms, 12×12×12 k-mesh, spin-polarised): from 14 s (1 step) to 1.9 min (3 steps) on 16 vCPUs, summing to 2.5 min."]}}